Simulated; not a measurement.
{"formula": "Ta2V3Mo3", "space_group": "Immm", "property": "plasma frequency and Fermi velocity", "method": {"name": "r²SCAN", "program": "The DFT code and BoltzTraP2 26.3.1", "known_error": "In our tests on 28 metals, its plasma frequencies missed the measured ones by 13% in the median and were mostly too high, most of all in the magnets Fe and FeSn, at 1.7 and 2.6 times the measured."}, "notes": ["BoltzTraP2 interpolated the bands from 2186 irreducible k-points. The sums over the Fermi surface are at 300 K, without spin–orbit coupling. The plasma frequency is Drude's, unscreened. All electrons are taken to have one mean free path λ, which isn't calculated. Correlations that make electrons heavier are left out."], "structure": {"cell": {"a": 3.13, "b": 4.541, "c": 17.19}, "sites": [["Ta", "4i", 0, 0, 0.2486], ["V", "2a", 0, 0, 0], ["V", "4j", 0.5, 0, 0.3816], ["Mo", "2c", 0.5, 0.5, 0], ["Mo", "4j", 0.5, 0, 0.1191]], "relaxed_in": "r²SCAN", "starting_structure": "a calculated one from the Alexandria database"}, "values": {"plasma_frequency_eV": 6.45, "rms_fermi_velocity_1e5_m_per_s": 5.11, "resistivity_times_mean_free_path_1e-16_ohm_m2": 6.51, "lowest_plasma_frequency_eV": 5.55, "highest_plasma_frequency_eV": 7.39, "resistivity_times_mean_free_path_along_best_axis_1e-16_ohm_m2": 5.08, "resistivity_times_mean_free_path_along_worst_axis_1e-16_ohm_m2": 8.61}, "ground_state": {"method": "r²SCAN", "program": "dft", "energy_above_hull_meV_per_atom": 105, "magnetic_order": "none"}, "notes_on_the_results": {"notes": ["The plasma frequency is 7.39 eV along a, 6.25 along b and 5.55 along c, with a root mean square of 6.45. On their own k-mesh, these sums have 0.93 states per eV and atom at the Fermi level.", "The resistivity times λ is 5.08 × 10⁻¹⁶ Ω m² along a, 6.76 along b and 8.61 along c, with a harmonic mean of 6.51."]}, "run_times": {"this_property": ["r²SCAN single point with band energies (8 atoms, 400 k-points, bands at 120 k-points): 23 s on 4 vCPUs (Intel Xeon).", "r²SCAN single point with band energies, 7 runs (8 atoms, 400 k-points): from 8 s (bands at 320 k-points) to 17 s (bands at 792 k-points) on 16 vCPUs, summing to 86 s.", "BoltzTraP2, band interpolation and Boltzmann transport, 4 runs (8 atoms, 11 bands): from 7 s (120 irreducible k-points) to 30 s (2,186 irreducible k-points) on 4 vCPUs (AMD EPYC), summing to 59 s.", "Together these used 28 vCPU-minutes."]}}